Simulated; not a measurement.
{"property": "binding energies and charge levels of a defect pair", "host": "SiGe, ordered as zinc blende (the real alloy is random)", "formula": "SiGe", "space_group": "F-43m", "defect": "C on a site of Si next to Ga on a site of Si", "symbol": "C_Si–Ga_Si", "method": "The defects' values and the gaps are calculated by DFT, and not measured. The main ones are the hybrid HSE06's, with r²SCAN's beside them where those were obtained. The program is the DFT code, a plane-wave PAW code, at 420 eV, with one mean-value k-point in each supercell. In every functional the cell is held at r²SCAN's lattice, and the host's sites and the distances between them are r²SCAN's. At each charge r²SCAN relaxed many starts in the small cell (sites, bonds made or broken, spins and random moves), and the best of those in the main cell. HSE06 then relaxed the best few at the charges that might be stable, with further starts where a carrier might settle on one atom. In the main cell the lowest states' energies add r²SCAN's change from that k-point to a 2×2×2 mesh. Charged cells have Kumagai and Oba's correction (Phys. Rev. B 89, 195205), by our own code, with the static permittivity. Band edges are the perfect crystal's in the same functional, a hybrid's from a coarse mesh plus r²SCAN's change to a fine one, and they aren't shifted to the measured gap. As a check of the size, r²SCAN's lowest structures were relaxed again in the large cell. There is no spin–orbit coupling, dispersion term or vibrational energy. Each run's spin is collinear and fixed. Open shells with no net spin were tried only on dangling bonds in a covalent crystal, or where some moments had turned over by themselves. Holes on separate anions were mostly tried only with parallel spins, so their net spin is undecided.", "known_error": "Against 60 measured levels of pairs, most of them in Si and none a deep one in an oxide, this method's HSE06 missed by 0.09 eV on average and by at most 0.42, so close levels or spins may be in the wrong order, and 14 of the 60 came out metastable or at or beyond a band's edge. Against 18 measured binding energies HSE06 missed by 0.21 eV on average and by at most 0.74, nearly always binding too strongly. Other functionals' values weren't checked against measurements. Levels in wide-gap oxides and nitrides are probably less sure, since they move with the share of exact exchange. The large cell moved about 95% of r²SCAN's levels and bindings by 0.09 eV or less, though it tends to move a layered host's further. Searching 61 defects again, with three times the random moves, found a lower state in HSE06 for 5 of them, by 0.2 to 0.5 eV, and at 7 of 183 stable charges.", "definitions": "The two parts are nearest neighbours of their kinds of site, and an interstitial lies beside its partner or on an atom beside it. A binding energy is the separate parts' energy less the pair's, so it's positive where they attract. At a fixed charge the parts share it in the cheapest way that their counted states allow, which may leave a hole (h⁺) or an electron (e⁻) to the crystal. At a given Fermi level each has its own stable charge, and electrons come and go at that level. A neutral defect is the lowest of its neutral state and its charged ones with their carriers given to the crystal, at the band's edge or self-trapped. Each charge has the lowest sites, shape and spin that were found for it, so a level may join states on unlike sites. Levels are thermodynamic. Stable charges, structures and unlabelled values are HSE06's. A level at or just beyond an edge is of a localised state, and may lie inside the real gap, above all where HSE06's is too narrow. Another functional's values are for the same charges, from its own valence band, and may lie outside its own gap. They're left out where no such state was obtained in it, or its lowest isn't counted. A state isn't counted if a carrier has over 30% of its weight spread on the far half of the atoms, so shallow, hydrogen-like levels are missing, and such a donor or acceptor shows as charged across the gap. Nor is one in which the host breaks down at an extreme charge, by joining its anions with more holes than the parts bring or by further atoms leaving their sites, though most that have a milder charge's shape do count, as do most pairs with v_O at +2. Such states weren't searched in full. A state's energy is its cell's less the perfect cell's, with its electrons exchanged at the valence band's top and no reservoir for its atoms. Its nearest atoms are in Å from its middle. An atom's moment is the spin in its share of the cell, which can be a neighbour's dangling bond's. A small v is a vacancy.", "notes_with_values_in_HSE06_unless_they_name_another_method": ["Some of these results are doubtful; see the notes after them."], "band_gap_eV": {"HSE06": 1.1, "r2SCAN": 0.77}, "binding_energies": {"at_fixed_charge": [{"reaction": "C_Si(0) + Ga_Si(-1) → C_Si–Ga_Si(-1)", "binding_eV": {"HSE06": 0.04, "r2SCAN": 0.04, "r2SCAN_in_the_large_cell": 0.03}}], "by_fermi_level_in_HSE06": [{"fermi_level": "the valence band's top", "reaction": "C_Si(0) + Ga_Si(-1) → C_Si–Ga_Si(-1)", "binding_eV": {"HSE06": 0.04}}, {"fermi_level": "mid-gap", "reaction": "C_Si(0) + Ga_Si(-1) → C_Si–Ga_Si(-1)", "binding_eV": {"HSE06": 0.04}}, {"fermi_level": "the conduction band's bottom", "reaction": "C_Si(0) + Ga_Si(-1) → C_Si–Ga_Si(-1)", "binding_eV": {"HSE06": 0.04}}], "between_neutral_defects_in_HSE06": {"binding_eV": {"HSE06": 0.04}, "with_their_carriers_in_the_crystal": ["C_Si–Ga_Si(-1)", "Ga_Si(-1)"]}, "further_apart_in_r2SCAN": {"charge": -1, "about": "Some pairings beyond nearest neighbours, on the nearest pair's kinds of site, each relaxed once at its spin, with no search. A negative energy means that it's bound more strongly.", "pairings": [{"sites_apart_Å": 5.55, "energy_above_the_nearest_pair_eV": {"r2SCAN": 0.04}}]}}, "stable_charges_in_HSE06": [-1], "charge_transition_levels": [], "parts_alone": {"C_Si": {"stable_charges_in_HSE06": [0], "charge_transition_levels": []}, "Ga_Si": {"stable_charges_in_HSE06": [-1], "charge_transition_levels": []}}, "states": [{"method": "HSE06, with r²SCAN's change to the finer mesh in its energy", "charge": -1, "stable_for_fermi_levels_eV": [0.0, 1.1], "net_spin_μB": 0, "structure": "One Ga lies on a 4-fold site of Si, with 4 Ge at 2.42 to 2.46 Å. One C lies on a 4-fold site of Si, with 4 Ge at 2.07 to 2.09 Å. Those two atoms are 3.86 Å apart.", "energy_eV": {"HSE06": -2758.903}, "of_which_Kumagai_Oba_correction_eV": 0.106, "nearest_atoms": ["Ga -1.37 0.00 -1.37", "C 1.37 0.00 1.37", "Ge 2.56 -1.20 2.56", "Ge 0.15 -1.19 0.15", "Ge 2.55 1.21 0.14", "Ge 0.14 1.21 2.55", "Ge -0.03 1.40 -2.83", "Ge -2.83 1.40 -0.03", "Ge -2.78 -1.40 -2.78"]}], "search": {"charges_tried": [-3, -2, -1, 0, 1], "r2SCAN_relaxations_in_the_small_cell": 196, "r2SCAN_relaxations_in_the_main_cell": 8, "HSE06_relaxations": 1}, "host_crystal": {"lattice": "relaxed in r²SCAN", "primitive_cell_Å": ["2.7725 -2.7725 0.0000", "-2.7725 0.0000 -2.7724", "2.7725 2.7725 0.0000"], "atoms_Å": ["Ge 2.7725 2.7725 0.0000", "Si 1.3863 -1.3863 -1.3862"], "static_permittivity_in_r2SCAN_xx_yy_zz": [13.0, 13.0, 13.0], "supercells": {"small": {"atoms": 64, "nearest_image_Å": 11.1}, "main": {"atoms": 216, "nearest_image_Å": 16.6, "matrix": [[3, 6, 3], [3, 0, 3], [3, 0, -3]], "k_point": [0.23, -0.23, -0.25]}, "large": {"atoms": 512, "nearest_image_Å": 22.2}}}, "notes_on_the_results": {"notes_with_values_in_HSE06_unless_they_name_another_method": ["C_Si–Ga_Si(-1) is metastable: in r²SCAN the same atoms are 0.56 eV lower as another defect, which isn't counted and wasn't itself searched. There: One Ge lies 0.32 Å from a 4-fold site of Si, with 1 C at 2.16 Å and 3 Ge at 2.48 to 2.50 Å. One Ga lies on a 4-fold site of Si, with 4 Ge at 2.41 to 2.42 Å. One C lies on a 4-fold site of Ge, with 3 Si at 2.00 to 2.01 Å and 1 Ge at 2.16 Å.", "C_Si(0) is metastable: in r²SCAN the same atoms are 0.65 eV lower as another defect, which isn't counted and wasn't itself searched. There: One Ge lies 0.33 Å from a 4-fold site of Si, with 1 C at 2.15 Å and 3 Ge at 2.49 Å. One C lies on a 4-fold site of Ge, with 3 Si at 2.00 Å and 1 Ge at 2.15 Å. Those two atoms are 2.15 Å apart."]}, "run_times": ["search of many r²SCAN relaxations, four at a time, in the small cell, 8 runs (64 atoms): 450 to 1,167 s each on 16 vCPUs (AMD EPYC, Intel Xeon).", "r²SCAN relaxation, in the main cell, 10 runs: 5 to 7 s each on one H100.", "HSE06 band edges, in the primitive cell (2 atoms): 12 s on 32 vCPUs (AMD EPYC).", "r²SCAN band edges, in the primitive cell, 2 runs (2 atoms): 7 to 19 s each on 32 vCPUs (AMD EPYC).", "HSE06 relaxation, in the main cell, 2 runs: 10 to 12 s each on one H100.", "r²SCAN single point, in the main cell on 2×2×2 k-points, 4 runs: 7 to 8 s each on one H100.", "r²SCAN single point, in the main cell: 4 s on one H100.", "r²SCAN relaxation, in the large cell, 2 runs: 13 to 14 s each on one H100."]}